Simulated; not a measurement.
{"material": "Ag(111) on ReB₂(10−10) (rhenium diboride structure)", "family": "metal films on borides", "design": {"metal": "Ag(111)", "substrate": "ReB2(10-10)"}, "interface": "Ag(111) on ReB₂(10−10) (rhenium diboride structure)", "metal_structure": "fcc", "model": "A clean film on a clean face, at 0 K. It is strained to a common cell with at least six of its atoms to a layer, and never to a smaller one or a multiple of that, even where the two lattices match, so it usually meets the face at many different sites. The work of adhesion is the work to part them, or twice the metal's surface energy if that is less. The contact angle follows from it by the Young–Dupré equation.", "method": "r²SCAN+rVV10 with PAW at 450 eV, in the DFT code. The learned potential PET-MAD searched for the face's reconstruction and the film's placing, and DFT relaxed the lowest that it found, with the ceramic's lower half held and the film's outer layers rigid. There is no dipole correction. Each material's crystal and surface energy, and an insulator's band edges, were calculated once beforehand, and aren't among this design's timed runs.", "check_against_measurements": {"summary": "The work of adhesion was compared with published wetting, mostly read at second hand (Samsonov 1973, Passerone 2006 and 2007, and others). Nearly all is of liquid drops, whose works were divided by 0.78, the median ratio of the liquids' measured tensions to the calculated surface energies. On 18 pairs, changes were 1.21 J/m² off, against 1.36 for predicting none. All 18 were calculated to wet fully, though 13 were measured at over 90°, perhaps on oxidised faces. Each value is then twice the metal's surface energy, whatever the substrate. With one disputed pair, Cu on TiB₂, the method is no better than predicting no change. The height is unchecked. Those pairs are all on TiB₂, ZrB₂ and HfB₂, so the other borides are unchecked, as are films of Sb, Bi and compounds.", "properties": {"work of adhesion": {"bar": "missed, with an error in a change of 1.21 J/m² where at most 0.45 was allowed, and 55% of signs right where 80% were needed", "least_change_taken_as_resolved": "1.3 J/m²"}}}, "work_of_adhesion_J_per_m2": 2.48, "work_to_part_J_per_m2": 2.85, "work_to_part_before_sides_relax_J_per_m2": 3.03, "work_to_part_by_PET_MAD_J_per_m2": 2.2, "contact_angle_degrees": 0, "metal_surface_energy_J_per_m2": 1.24, "ceramic_surface_energy_mean_of_both_faces_J_per_m2": 3.74, "first_layer_above_highest_ceramic_atom_angstrom": 2.15, "first_layer_to_nearest_ceramic_atom": {"Ag–Re": {"least_angstrom": 2.65, "mean_angstrom": 2.95}, "Ag–B": {"least_angstrom": 2.25, "mean_angstrom": 2.6}}, "in_the_top_angstrom_of_a_cell_of_the_bare_face": "2 Re and 4 B", "area_angstrom2": 108.0, "film_principal_strains": [0.0494, -0.0458], "angle_as_laid_between_film_shortest_in_plane_bond_and_face_shortest_repeat_degrees": 30.7, "k_mesh": [3, 2, 1], "crystals": ["ReB₂ is indexed in P63/mmc, with a = 2.897 Å, c = 7.457 Å, as DFT relaxed it. It started from the Crystallography Open Database's entry 2310090, which PET-MAD relaxed first."], "structure_relaxed_by_PET_MAD": {"cell_angstrom": [[2.897, 7.457, 0.0], [-11.589, 7.457, 0.0], [0.0, 0.0, 28.532]], "elements": ["Re", "Re", "Re", "Re", "Re", "B", "B", "B", "B", "B", "B", "B", "B", "B", "B", "Re", "Re", "Re", "Re", "Re", "B", "B", "B", "B", "B", "B", "B", "B", "B", "B", "Re", "Re", "Re", "Re", "Re", "B", "B", "B", "B", "B", "B", "B", "B", "B", "B", "Re", "Re", "Re", "Re", "Re", "B", "B", "B", "B", "B", "B", "B", "B", "B", "B", "Re", "Re", "Re", "Re", "Re", "B", "B", "B", "B", "B", "B", "B", "B", "B", "B", "Re", "Re", "Re", "Re", "Re", "B", "B", "B", "B", "B", "B", "B", "B", "B", "B", "Re", "Re", "Re", "Re", "Re", "B", "B", "B", "B", "B", "B", "B", "B", "B", "B", "Re", "Re", "Re", "Re", "Re", "B", "B", "B", "B", "B", "B", "B", "B", "B", "B", "Ag", "Ag", "Ag", "Ag", "Ag", "Ag", "Ag", "Ag", "Ag", "Ag", "Ag", "Ag", "Ag", "Ag", "Ag", "Ag", "Ag", "Ag", "Ag", "Ag", "Ag", "Ag", "Ag", "Ag", "Ag", "Ag", "Ag", "Ag", "Ag", "Ag", "Ag", "Ag", "Ag", "Ag", "Ag", "Ag", "Ag", "Ag", "Ag", "Ag", "Ag", "Ag", "Ag", "Ag", "Ag", "Ag", "Ag", "Ag", "Ag", "Ag", "Ag", "Ag", "Ag", "Ag", "Ag", "Ag", "Ag", "Ag", "Ag", "Ag"], "positions_angstrom": [[-8.69, 9.321, 5.502], [-5.793, 9.321, 5.502], [-2.896, 9.321, 5.502], [0.001, 1.864, 5.502], [-2.896, 1.864, 5.502], [-8.69, 11.529, 5.5], [-5.793, 11.529, 5.5], [-5.793, 4.072, 5.5], [0.002, 4.072, 5.5], [-2.896, 4.072, 5.5], [-8.69, 14.57, 5.502], [-8.69, 7.113, 5.502], [-5.793, 7.113, 5.502], [0.001, 7.113, 5.502], [-2.896, 7.113, 5.502], [-7.242, 13.049, 6.213], [-7.242, 5.592, 6.213], [-4.345, 5.592, 6.213], [1.45, 5.592, 6.213], [-1.448, 5.592, 6.213], [-7.242, 10.831, 6.113], [-4.345, 10.831, 6.113], [-4.345, 3.374, 6.113], [-10.139, 10.831, 6.113], [-1.447, 3.374, 6.113], [-7.242, 7.811, 6.113], [-4.345, 7.811, 6.113], [-1.447, 7.811, 6.113], [-10.139, 7.811, 6.113], [1.45, 7.811, 6.113], [-7.243, 9.321, 7.865], [-4.346, 9.321, 7.865], [-1.448, 9.321, 7.865], [-10.14, 9.321, 7.865], [-1.448, 1.864, 7.865], [-7.243, 11.536, 7.872], [-4.346, 11.536, 7.872], [-4.346, 4.079, 7.872], [1.449, 4.079, 7.872], [-1.448, 4.079, 7.872], [-10.14, 7.106, 7.872], [-7.243, 7.106, 7.872], [-4.346, 7.106, 7.872], [1.449, 7.106, 7.872], [-1.448, 7.106, 7.872], [-8.692, 13.05, 8.704], [-8.692, 5.593, 8.704], [-5.794, 5.593, 8.704], [-0.0, 5.593, 8.704], [-2.897, 5.593, 8.704], [-8.692, 10.827, 8.704], [-5.794, 10.827, 8.704], [-2.897, 10.827, 8.704], [0.0, 3.37, 8.704], [-2.897, 3.37, 8.704], [-8.692, 7.815, 8.704], [-5.794, 7.816, 8.704], [-2.897, 7.816, 8.704], [0.0, 0.358, 8.704], [0.0, 7.816, 8.704], [-8.69, 9.319, 10.414], [-5.793, 9.32, 10.403], [-2.893, 9.32, 10.408], [0.003, 1.86, 10.402], [-2.897, 1.861, 10.407], [-8.692, 11.539, 10.39], [-5.795, 11.541, 10.388], [-5.792, 4.085, 10.385], [0.001, 4.081, 10.387], [-2.898, 4.084, 10.384], [-8.69, 14.556, 10.388], [-8.691, 7.1, 10.388], [-5.794, 7.102, 10.387], [-0.0, 7.097, 10.384], [-2.896, 7.099, 10.384], [-7.242, 13.046, 11.223], [-7.24, 5.592, 11.221], [-4.342, 5.589, 11.219], [1.448, 5.584, 11.223], [-1.45, 5.59, 11.218], [-7.245, 10.827, 11.228], [-4.342, 10.834, 11.213], [-4.345, 3.374, 11.226], [-10.139, 10.825, 11.23], [-1.45, 3.374, 11.211], [-7.243, 7.814, 11.228], [-4.343, 7.809, 11.213], [-1.448, 7.809, 11.225], [-10.138, 7.812, 11.227], [1.446, 7.803, 11.211], [-7.244, 9.317, 12.933], [-4.329, 9.32, 12.881], [-1.444, 9.318, 12.921], [-10.133, 9.318, 12.932], [-1.46, 1.852, 12.876], [-7.254, 11.543, 12.918], [-4.324, 11.533, 12.908], [-4.34, 4.08, 12.918], [1.456, 4.088, 12.928], [-1.46, 4.066, 12.903], [-10.126, 7.093, 12.919], [-7.246, 7.091, 12.924], [-4.332, 7.111, 12.906], [1.43, 7.096, 12.908], [-1.452, 7.1, 12.917], [-8.696, 13.077, 13.644], [-8.679, 5.553, 13.631], [-5.774, 5.606, 13.636], [-0.02, 5.567, 13.639], [-2.894, 5.588, 13.618], [-8.691, 10.861, 13.694], [-5.779, 10.838, 13.627], [-2.899, 10.84, 13.669], [-0.015, 3.378, 13.629], [-2.886, 3.374, 13.672], [-8.69, 7.77, 13.689], [-5.778, 7.793, 13.634], [-2.909, 7.802, 13.68], [-0.015, 0.335, 13.625], [0.007, 7.791, 13.672], [0.875, 9.283, 15.701], [3.79, 13.702, 16.099], [3.46, 10.759, 15.866], [-1.422, 10.849, 15.695], [1.387, 15.07, 15.697], [1.172, 12.235, 16.03], [-3.833, 12.233, 16.054], [-0.898, 16.659, 15.734], [-1.227, 13.689, 16.035], [-6.099, 13.823, 16.151], [-3.249, 18.121, 15.878], [-3.511, 15.163, 15.879], [-8.381, 15.265, 15.886], [-5.538, 19.579, 16.134], [-5.8, 16.725, 15.592], [1.776, 10.612, 18.266], [1.574, 7.747, 18.321], [4.286, 12.081, 18.366], [-0.552, 12.088, 18.312], [-0.758, 9.171, 18.104], [1.999, 13.654, 18.329], [-2.857, 13.634, 18.346], [-3.068, 10.633, 18.249], [-0.3, 15.137, 18.253], [-5.139, 15.168, 18.328], [-5.431, 12.112, 18.351], [-2.616, 16.593, 18.22], [-7.462, 16.616, 18.19], [-7.742, 13.667, 18.386], [-4.967, 18.018, 18.307], [2.593, 12.063, 20.679], [2.4, 9.08, 20.679], [2.207, 6.098, 20.679], [0.275, 13.554, 20.679], [0.082, 10.572, 20.679], [-0.111, 7.589, 20.679], [-2.043, 15.046, 20.679], [-2.236, 12.063, 20.679], [-2.429, 9.08, 20.679], [-4.36, 16.537, 20.679], [-4.554, 13.554, 20.679], [-4.747, 10.572, 20.679], [-6.678, 18.029, 20.679], [-6.871, 15.046, 20.679], [-7.064, 12.063, 20.679], [0.79, 9.08, 23.032], [3.494, 13.554, 23.032], [3.301, 10.572, 23.032], [-1.528, 10.572, 23.032], [1.177, 15.046, 23.032], [0.983, 12.063, 23.032], [-3.845, 12.063, 23.032], [-1.141, 16.537, 23.032], [-1.334, 13.554, 23.032], [-6.163, 13.554, 23.032], [-3.459, 18.029, 23.032], [-3.652, 15.046, 23.032], [-8.481, 15.046, 23.032], [-5.777, 19.52, 23.032], [-5.97, 16.537, 23.032]]}, "structure_relaxed_by_DFT": {"cell_angstrom": [[2.897, 7.457, 0.0], [-11.589, 7.457, 0.0], [0.0, 0.0, 28.532]], "elements": ["Re", "Re", "Re", "Re", "Re", "B", "B", "B", "B", "B", "B", "B", "B", "B", "B", "Re", "Re", "Re", "Re", "Re", "B", "B", "B", "B", "B", "B", "B", "B", "B", "B", "Re", "Re", "Re", "Re", "Re", "B", "B", "B", "B", "B", "B", "B", "B", "B", "B", "Re", "Re", "Re", "Re", "Re", "B", "B", "B", "B", "B", "B", "B", "B", "B", "B", "Re", "Re", "Re", "Re", "Re", "B", "B", "B", "B", "B", "B", "B", "B", "B", "B", "Re", "Re", "Re", "Re", "Re", "B", "B", "B", "B", "B", "B", "B", "B", "B", "B", "Re", "Re", "Re", "Re", "Re", "B", "B", "B", "B", "B", "B", "B", "B", "B", "B", "Re", "Re", "Re", "Re", "Re", "B", "B", "B", "B", "B", "B", "B", "B", "B", "B", "Ag", "Ag", "Ag", "Ag", "Ag", "Ag", "Ag", "Ag", "Ag", "Ag", "Ag", "Ag", "Ag", "Ag", "Ag", "Ag", "Ag", "Ag", "Ag", "Ag", "Ag", "Ag", "Ag", "Ag", "Ag", "Ag", "Ag", "Ag", "Ag", "Ag", "Ag", "Ag", "Ag", "Ag", "Ag", "Ag", "Ag", "Ag", "Ag", "Ag", "Ag", "Ag", "Ag", "Ag", "Ag", "Ag", "Ag", "Ag", "Ag", "Ag", "Ag", "Ag", "Ag", "Ag", "Ag", "Ag", "Ag", "Ag", "Ag", "Ag"], "positions_angstrom": [[-8.69, 9.321, 5.502], [-5.793, 9.321, 5.502], [-2.896, 9.321, 5.502], [0.001, 1.864, 5.502], [-2.896, 1.864, 5.502], [-8.69, 11.529, 5.5], [-5.793, 11.529, 5.5], [-5.793, 4.072, 5.5], [0.002, 4.072, 5.5], [-2.896, 4.072, 5.5], [-8.69, 14.57, 5.502], [-8.69, 7.113, 5.502], [-5.793, 7.113, 5.502], [0.001, 7.113, 5.502], [-2.896, 7.113, 5.502], [-7.242, 13.049, 6.213], [-7.242, 5.592, 6.213], [-4.345, 5.592, 6.213], [1.45, 5.592, 6.213], [-1.448, 5.592, 6.213], [-7.242, 10.831, 6.113], [-4.345, 10.831, 6.113], [-4.345, 3.374, 6.113], [-10.139, 10.831, 6.113], [-1.447, 3.374, 6.113], [-7.242, 7.811, 6.113], [-4.345, 7.811, 6.113], [-1.447, 7.811, 6.113], [-10.139, 7.811, 6.113], [1.45, 7.811, 6.113], [-7.243, 9.321, 7.865], [-4.346, 9.321, 7.865], [-1.448, 9.321, 7.865], [-10.14, 9.321, 7.865], [-1.448, 1.864, 7.865], [-7.243, 11.536, 7.872], [-4.346, 11.536, 7.872], [-4.346, 4.079, 7.872], [1.449, 4.079, 7.872], [-1.448, 4.079, 7.872], [-10.14, 7.106, 7.872], [-7.243, 7.106, 7.872], [-4.346, 7.106, 7.872], [1.449, 7.106, 7.872], [-1.448, 7.106, 7.872], [-8.692, 13.05, 8.704], [-8.692, 5.593, 8.704], [-5.794, 5.593, 8.704], [0.0, 5.593, 8.704], [-2.897, 5.593, 8.704], [-8.692, 10.827, 8.704], [-5.794, 10.827, 8.704], [-2.897, 10.827, 8.704], [0.0, 3.37, 8.704], [-2.897, 3.37, 8.704], [-8.692, 7.815, 8.704], [-5.794, 7.816, 8.704], [-2.897, 7.816, 8.704], [0.0, 0.358, 8.704], [0.0, 7.816, 8.704], [-8.692, 9.321, 10.426], [-5.796, 9.322, 10.418], [-2.894, 9.321, 10.424], [0.002, 1.862, 10.417], [-2.902, 1.864, 10.423], [-8.693, 11.542, 10.385], [-5.796, 11.544, 10.385], [-5.792, 4.087, 10.381], [0.002, 4.085, 10.382], [-2.9, 4.086, 10.38], [-8.69, 14.553, 10.384], [-8.69, 7.098, 10.385], [-5.795, 7.1, 10.382], [-0.002, 7.097, 10.381], [-2.895, 7.098, 10.381], [-7.243, 13.049, 11.23], [-7.24, 5.595, 11.226], [-4.344, 5.591, 11.221], [1.446, 5.589, 11.228], [-1.451, 5.593, 11.219], [-7.244, 10.83, 11.23], [-4.342, 10.836, 11.216], [-4.345, 3.376, 11.227], [-10.138, 10.83, 11.23], [-1.449, 3.375, 11.212], [-7.244, 7.812, 11.228], [-4.345, 7.809, 11.216], [-1.449, 7.808, 11.226], [-10.139, 7.81, 11.228], [1.445, 7.804, 11.215], [-7.247, 9.319, 12.912], [-4.34, 9.323, 12.883], [-1.448, 9.321, 12.911], [-10.136, 9.323, 12.91], [-1.453, 1.858, 12.875], [-7.254, 11.55, 12.928], [-4.328, 11.543, 12.915], [-4.344, 4.088, 12.924], [1.455, 4.096, 12.93], [-1.458, 4.078, 12.911], [-10.132, 7.091, 12.924], [-7.246, 7.088, 12.926], [-4.338, 7.105, 12.915], [1.431, 7.095, 12.914], [-1.454, 7.097, 12.922], [-8.701, 13.081, 13.62], [-8.682, 5.561, 13.613], [-5.778, 5.609, 13.614], [-0.021, 5.573, 13.613], [-2.896, 5.592, 13.6], [-8.691, 10.863, 13.706], [-5.783, 10.848, 13.603], [-2.902, 10.849, 13.682], [-0.01, 3.39, 13.61], [-2.882, 3.385, 13.664], [-8.691, 7.776, 13.687], [-5.786, 7.791, 13.62], [-2.913, 7.8, 13.667], [-0.012, 0.337, 13.6], [0.005, 7.793, 13.673], [0.819, 9.275, 15.689], [3.839, 13.712, 16.043], [3.479, 10.768, 15.809], [-1.404, 10.929, 15.69], [1.407, 15.035, 15.691], [1.186, 12.222, 15.981], [-3.854, 12.231, 16.006], [-0.8, 16.683, 15.713], [-1.213, 13.756, 15.996], [-6.107, 13.849, 16.107], [-3.225, 18.068, 15.822], [-3.522, 15.17, 15.821], [-8.375, 15.318, 15.825], [-5.497, 19.568, 16.084], [-5.8, 16.723, 15.548], [1.778, 10.611, 18.205], [1.58, 7.758, 18.252], [4.295, 12.073, 18.279], [-0.545, 12.11, 18.238], [-0.752, 9.18, 18.086], [2.014, 13.645, 18.25], [-2.864, 13.627, 18.265], [-3.07, 10.633, 18.195], [-0.286, 15.144, 18.214], [-5.14, 15.165, 18.265], [-5.444, 12.102, 18.269], [-2.611, 16.576, 18.159], [-7.459, 16.617, 18.136], [-7.746, 13.676, 18.303], [-4.963, 18.002, 18.238], [2.583, 12.062, 20.554], [2.39, 9.08, 20.554], [2.197, 6.097, 20.554], [0.265, 13.554, 20.554], [0.072, 10.571, 20.554], [-0.121, 7.588, 20.554], [-2.052, 15.045, 20.554], [-2.246, 12.062, 20.554], [-2.439, 9.08, 20.554], [-4.37, 16.537, 20.554], [-4.563, 13.554, 20.554], [-4.756, 10.571, 20.554], [-6.688, 18.028, 20.554], [-6.881, 15.045, 20.554], [-7.074, 12.062, 20.554], [0.78, 9.08, 22.907], [3.484, 13.554, 22.907], [3.291, 10.571, 22.907], [-1.537, 10.571, 22.907], [1.167, 15.045, 22.907], [0.974, 12.062, 22.907], [-3.855, 12.062, 22.907], [-1.151, 16.537, 22.907], [-1.344, 13.554, 22.907], [-6.173, 13.554, 22.907], [-3.469, 18.028, 22.907], [-3.662, 15.045, 22.907], [-8.491, 15.045, 22.907], [-5.787, 19.519, 22.907], [-5.98, 16.537, 22.907]]}, "work_of_adhesion_is_capped": "The calculated work to part is larger than the metal's own work of cohesion, so the work of adhesion is the latter. The work to part is the interface's, and a margin of under about 0.1 J/m² doesn't settle which would break first.", "run_times": ["search of a film's placings with PET-MAD (180 atoms): 79 s on 16 vCPUs (AMD EPYC).", "r²SCAN+rVV10 relaxation of a slab, 5 runs (60 to 180 atoms): 71 to 512 s each on 16 vCPUs (Intel Xeon)."]}